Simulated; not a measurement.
{"formula": "Gd3GaN", "space_group": "Pm-3m", "property": "orbital make-up of the electronic states", "method": {"name": "r²SCAN, with Löwdin's projections of the states", "program": "our DFT code", "known_error": "In our tests on 61 crystals, our DFT code and VASP agreed within 0.05 eV on a centre and 1 point on a share nine times in ten, but another choice of orbitals often changes a share by 10 to 60% of itself, and typically moves a centre by 0.1 eV, or by 0.3 for an early metal's d and 0.7 for a metal's p."}, "notes": ["Our DFT code projects the states on free atoms' orbitals, made orthogonal by Löwdin's method, and our own script averages over energy, so counts and shares are approximate.", "A shell's centre is the mean energy of the middle 80% of its filled states, over all its element's atoms, and its marks are the means around their 10% and 90% points. Its count includes its share of the bonds, so a formally empty shell has one too.", "What a shell has below the lowest energy that is counted, as in the 2s bands of N, O and F, is left out, so its count can be short.", "r²SCAN puts Gd's filled 4f states about 3 eV too high, and its empty ones too low.", "Energies are from the Fermi level, and states are counted down to −12 eV, or −17 for Ga 4s. A shell may have gaps between its marks, so its centre is a mean and needn't be a level. Weight in a distant band can pull a mark far out, and the centre too.", "Densities of states are of both spins, and are converged to about 5%, except beside narrow peaks and in dips. Those at the Fermi level are averaged over about 0.1 eV, so beside a steep edge they take in its tail.", "The rest of the states lies in shells that aren't named, such as most elements' outer s, or in no orbital, as between the atoms. Most metals' empty p shells aren't projected on, so their neighbours' counts and shares take in part of that weight.", "The d shell of Gd is wide enough to take in part of the neighbours' states, so its weight in the filled states and at the Fermi level can be too high.", "These states are calculated without spin–orbit coupling, which would split Gd 4f.", "The remaining notes are on the crystal's structure and ground state.", "r²SCAN can choose the wrong magnetic order in a metal."], "caution": "The crystal's structure or ground state is in some doubt; see the notes after the results.", "structure": {"cell": {"a": 4.803}, "sites": [["Gd", "3c", 0, 0.5, 0.5], ["Ga", "1a", 0, 0, 0], ["N", "1b", 0.5, 0.5, 0.5]], "relaxed_in": "r²SCAN", "starting_structure": "a calculated one, made by putting other elements into a structure from the Materials Project or the Crystallography Open Database and relaxing it with the learned potential PET-OMat"}, "values": {"filled_shells": {"Gd 5d": {"electrons_per_atom": 1.9, "centre_eV": -2.26, "lower_mark_eV": -5.4, "upper_mark_eV": -0.5}, "Gd 4f": {"electrons_per_atom": 7.0, "centre_eV": -5.49, "lower_mark_eV": -5.6, "upper_mark_eV": -5.4}, "Ga 4s": {"electrons_per_atom": 1.2, "centre_eV": -6.1, "lower_mark_eV": -6.5, "upper_mark_eV": -4.9}, "Ga 4p": {"electrons_per_atom": 2.5, "centre_eV": -1.53, "lower_mark_eV": -2.7, "upper_mark_eV": -0.8}, "N 2p": {"electrons_per_atom": 4.0, "centre_eV": -3.83, "lower_mark_eV": -5.3, "upper_mark_eV": -2.6}}, "states_at_the_fermi_level_per_eV_per_atom": 0.31, "mean_states_per_eV_per_atom_in_ranges_from_the_fermi_level": {"−1.5 to 0 eV": 0.54, "−0.3 to 0 eV": 0.25, "0 to 0.3 eV": 0.36, "0 to 1.5 eV": 1.24}, "shares_at_the_fermi_level_percent": {"Gd 5d": 93, "N 2p": 2, "Gd 4f": 1, "Ga 4p": 1, "the rest": 3}, "states_at_the_fermi_level_per_eV_per_atom_of_its_element": {"Gd 5d": 0.48, "Gd 4f": 0.007, "Ga 4s": 0.0, "Ga 4p": 0.016, "N 2p": 0.029}}, "ground_state": {"method": "r²SCAN", "program": "our DFT code", "energy_above_hull_meV_per_atom": 0, "magnetic_order": "ferromagnetic", "kind_of_order_is_decided_in_this_method": false}, "notes_on_the_results": {"notes": ["Within 1.5 eV of the Fermi level the density of states, per eV and atom and averaged over about 0.1 eV, is highest (5.91) at the upper end of that range. Within 1.5 eV of the Fermi level it is lowest (0.20) at −0.35 eV.", "The remaining notes are on the crystal's structure and ground state.", "The magnetic order is undecided, since the lowest states are too close to rank with confidence."]}, "run_times": {"this_property": ["Our DFT code, r²SCAN single point with density of states (5 atoms, 8×8×8 k-mesh, 14×14×14 k-mesh for the density of states, spin-polarised): 28 s on 4 vCPUs (AMD EPYC)."]}}